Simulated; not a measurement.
{"formula": "La2Pt4AuP3", "space_group": "P-4m2", "property": "optical response and colour of a metal", "method": {"name": "r²SCAN", "program": "dft", "known_error": "In our tests on 21 metals, its reflectance near 633 nm missed the measured one by 4 percentage points in the median, but by 19 to 28 in copper, TiN and AuAl₂, and in an earlier test by 38 in VN."}, "notes": ["The spectrum is that of independent particles, without local fields or spin–orbit coupling. The free electrons' damping isn't calculated, but taken as 0.1 eV. The transitions between bands are smeared by 0.1 eV, and their lifetimes, which would smooth peaks and dips, are left out.", "A reflectance is a flat surface's at normal incidence, and the colour is that of its mirror reflection in daylight. They and ε are means over polarisations. The film is free-standing and has that mean ε, and the sunlight is AM1.5G. The sphere is far smaller than the wavelength, and a value for a range is a mean over photon energy. The dip is the lowest clear local minimum from 390 to 750 nm, and its place is only rough.", "r²SCAN misplaces the f levels of La, so the transitions from or to them are unreliable.", "The lowest plasmon is taken as the first energy at which ε₁ rises through zero with an ε₂ under 2, or under 5 if that zero is sharp. The strongest peak of energy loss can lie far higher. Over 8 eV ε₁ often grazes zero, so the plasmon can be many eV wide, and another zero could have counted. Its energy hasn't been tested against measurement."], "values": {"unscreened_plasma_energy_of_free_electrons_eV": 3.64, "least_unscreened_plasma_energy_over_polarisations_eV": 2.62, "polarisation_of_plasmon_and_onset": "across c", "lowest_plasmon_eV": 13.69, "interband_onset_eV": null, "reflectance_percent": {"450 nm": 47, "550 nm": 47, "633 nm": 43, "650 nm": 42}, "permittivity_at_633_nm": {"ε1": 8.9, "ε2": 15}, "dip_in_reflectance": {"wavelength_nm": 670, "reflectance_percent": 41}, "interband_ε2": {"0.5 eV": 58, "0.75 eV": 27, "1 eV": 22, "1.25 eV": 19, "1.5 eV": 13, "2 eV": 16, "3 eV": 14, "5 eV": 8.1}, "colour_CIELAB": {"L*": 74, "a*": -2, "b*": -1, "C*": 2}, "sunlight_absorbed_by_an_opaque_piece_percent": 49, "daylight_through_a_10_nm_film_percent": 26, "width_of_hyperbolic_range_eV": 0.0, "absorption_of_a_small_sphere_in_water_um2_per_um3": {"400 to 700 nm": 14, "700 to 1350 nm": 7.8}, "mean_interband_ε2_from_800_to_2500_nm": 24}, "structure": {"cell": {"a": 4.271, "c": 10.308}, "sites": [["La", "2g", 0, 0.5, 0.2476], ["Pt", "1a", 0, 0, 0], ["Pt", "1b", 0.5, 0.5, 0], ["Pt", "2g", 0, 0.5, 0.6562], ["Au", "1c", 0.5, 0.5, 0.5], ["P", "1d", 0, 0, 0.5], ["P", "2g", 0, 0.5, 0.878]], "relaxed_in": "r²SCAN", "starting_structure": "a guess, made by putting other elements into a known structure and scaling its cell"}, "ground_state": {"method": "r²SCAN", "program": "dft", "energy_above_hull_meV_per_atom": 178, "magnetic_order": "none"}, "notes_on_the_results": {"notes": ["The free electrons' plasma energy is 3.64 eV (4.1 across c and 2.6 along c). The plasmon is given for light polarised across c, where the crystal conducts best. That polarisation's ε₁ first rises through zero at 1.45 eV, but with an ε₂ of 14 that is too damped to count as a plasmon. The lowest zero that is sharp, or has little loss, is the plasmon at 13.69 eV.", "Up to 8 eV, the mean ε₂ of the transitions between bands has a local peak of 17 at 2.2 eV. For light polarised across c, the ε₂ of the transitions between bands is already over 1 at 0.3 eV, the lowest energy that is looked at, so no onset is given. A clear window, in which it stays under 1 just above the plasmon, is looked for only where the plasmon lies under 5 eV.", "At 633 nm, depending on the polarisation, it reflects 46% across c and 36% along c, a contrast of 9 points by the unrounded values.", "Between 0.5 and 5 eV, a small sphere of it in water absorbs with its most prominent peak at 1.48 eV, where its cross-section for each volume is 11 μm² per μm³ and ε is 0.94 + 13i. By 5 eV that cross-section has risen further, to 48. The sphere's plasmon needs ε₁ near −3.5 and a small ε₂.", "From 5.56 eV to 5.81 eV, ε₁ is negative for one polarisation and positive for another, and that is the widest of several such stretches. But to count as hyperbolic it has to be larger in size than ε₂ in both, and no such range is 0.05 eV wide. Within that stretch it comes nearest at 5.72 eV, where ε is 1.3 + 8.1i across c and −0.09 + 7.9i along c."]}, "run_times": {"this_property": ["r²SCAN single point with independent-particle optics (10 atoms, 294 k-points, 147-point k-mesh for the optics, 165 bands, k·p interpolation between the k-points): 2.7 min on 4 vCPUs (Intel Xeon)."]}}